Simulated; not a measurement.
{"formula": "Ta3Al2C", "space_group": "P4_132", "property": "shifts of the vibrations at Γ with pressure", "method": {"name": "harmonic modes at Γ, from force constants by perturbation theory in r²SCAN, in cells with 2% less and more volume, with the shape and atoms relaxed", "program": "The DFT code, with our own scripts for the modes and their slopes", "known_error": "In our only test on a metal, Sb, the slope was nearly twice the measured one, while in 14 insulators without moments, half of 62 measured slopes, all under 10 cm⁻¹ per GPa, were met within 0.4."}, "notes": ["A Grüneisen parameter is −d ln ν/d ln V, and a slope is that times the frequency over the bulk modulus, both at zero pressure and 0 K.", "In our tests, two codes' Grüneisen parameters differed by up to 0.15 for lines above 170 cm⁻¹, and mostly by up to 0.4 for those from 90 to 150, and none under 90 was compared. For a line near 90 cm⁻¹ that pressure softens fast, they were −5.9 and −4.4.", "The k-points can move a metal's low modes far: in our tests a denser mesh raised one by half in one metal, and made a large imaginary one real in another.", "The values leave out spin–orbit coupling."], "caution": "Some of these results are doubtful; see the notes after them.", "structure": {"cell": {"a": 7.059}, "sites": [["Ta", "12d", 0.125, 0.2049, 0.4549], ["Al", "8c", 0.0704, 0.0704, 0.0704], ["C", "4a", 0.375, 0.375, 0.375]], "relaxed_in": "r²SCAN", "starting_structure": "a calculated one from the Materials Project"}, "values": {"highest_mode_slope_cm-1_per_GPa": 5.1, "highest_mode_gruneisen_parameter": 1.58, "least_gruneisen_parameter_of_modes_from_50_cm-1": 1.3, "modes": [{"frequency_cm-1": 109, "symmetry": "A2", "allowed_in": "neither Raman nor infrared", "gruneisen_parameter": 1.3, "slope_cm-1_per_GPa": 0.6, "kinetic_energy_and_motion": "Ta 98%"}, {"frequency_cm-1": 113, "symmetry": "T1", "allowed_in": "infrared", "gruneisen_parameter": 1.6, "slope_cm-1_per_GPa": 0.8, "kinetic_energy_and_motion": "Ta 97%"}, {"frequency_cm-1": 125, "symmetry": "T2", "allowed_in": "Raman", "gruneisen_parameter": 1.3, "slope_cm-1_per_GPa": 0.7, "kinetic_energy_and_motion": "Ta 99%"}, {"frequency_cm-1": 128, "symmetry": "E", "allowed_in": "Raman", "gruneisen_parameter": 1.6, "slope_cm-1_per_GPa": 0.9, "kinetic_energy_and_motion": "Ta 95%"}, {"frequency_cm-1": 132, "symmetry": "T1", "allowed_in": "infrared", "gruneisen_parameter": 1.6, "slope_cm-1_per_GPa": 1.0, "kinetic_energy_and_motion": "Ta 97%"}, {"frequency_cm-1": 135, "symmetry": "E", "allowed_in": "Raman", "gruneisen_parameter": 1.8, "slope_cm-1_per_GPa": 1.1, "kinetic_energy_and_motion": "Ta 99%"}, {"frequency_cm-1": 141, "symmetry": "T2", "allowed_in": "Raman", "gruneisen_parameter": 1.4, "slope_cm-1_per_GPa": 0.9, "kinetic_energy_and_motion": "Ta 99%"}, {"frequency_cm-1": 147, "symmetry": "E", "allowed_in": "Raman", "gruneisen_parameter": 1.9, "slope_cm-1_per_GPa": 1.3, "kinetic_energy_and_motion": "Ta 95%"}, {"frequency_cm-1": 153, "symmetry": "T1", "allowed_in": "infrared", "gruneisen_parameter": 2.2, "slope_cm-1_per_GPa": 1.5, "kinetic_energy_and_motion": "Ta 99%"}, {"frequency_cm-1": 156, "symmetry": "A1", "allowed_in": "Raman", "gruneisen_parameter": 1.4, "slope_cm-1_per_GPa": 1.0, "kinetic_energy_and_motion": "Ta 94%"}, {"frequency_cm-1": 164, "symmetry": "T1", "allowed_in": "infrared", "gruneisen_parameter": 1.6, "slope_cm-1_per_GPa": 1.2, "kinetic_energy_and_motion": "Ta 96%"}, {"frequency_cm-1": 171, "symmetry": "A2", "allowed_in": "neither Raman nor infrared", "gruneisen_parameter": 1.8, "slope_cm-1_per_GPa": 1.4, "kinetic_energy_and_motion": "Ta 98%"}, {"frequency_cm-1": 172, "symmetry": "T2", "allowed_in": "Raman", "gruneisen_parameter": 1.39, "slope_cm-1_per_GPa": 1.1, "kinetic_energy_and_motion": "Ta 99%"}, {"frequency_cm-1": 195, "symmetry": "T2", "allowed_in": "Raman", "gruneisen_parameter": 1.9, "slope_cm-1_per_GPa": 1.7, "kinetic_energy_and_motion": "Ta 99%"}, {"frequency_cm-1": 213, "symmetry": "E", "allowed_in": "Raman", "gruneisen_parameter": 1.75, "slope_cm-1_per_GPa": 1.7, "kinetic_energy_and_motion": "Al 91%"}, {"frequency_cm-1": 217, "symmetry": "T1", "allowed_in": "infrared", "gruneisen_parameter": 1.79, "slope_cm-1_per_GPa": 1.8, "kinetic_energy_and_motion": "Al 92%"}, {"frequency_cm-1": 273, "symmetry": "T1", "allowed_in": "infrared", "gruneisen_parameter": 1.74, "slope_cm-1_per_GPa": 2.2, "kinetic_energy_and_motion": "Al 95%"}, {"frequency_cm-1": 294, "symmetry": "T2", "allowed_in": "Raman", "gruneisen_parameter": 1.71, "slope_cm-1_per_GPa": 2.3, "kinetic_energy_and_motion": "Al 97%"}, {"frequency_cm-1": 295, "symmetry": "A2", "allowed_in": "neither Raman nor infrared", "gruneisen_parameter": 1.63, "slope_cm-1_per_GPa": 2.2, "kinetic_energy_and_motion": "Al 100%"}, {"frequency_cm-1": 306, "symmetry": "A1", "allowed_in": "Raman", "gruneisen_parameter": 1.84, "slope_cm-1_per_GPa": 2.6, "kinetic_energy_and_motion": "Al 94%"}, {"frequency_cm-1": 321, "symmetry": "T1", "allowed_in": "infrared", "gruneisen_parameter": 1.62, "slope_cm-1_per_GPa": 2.4, "kinetic_energy_and_motion": "Al 97%"}, {"frequency_cm-1": 349, "symmetry": "T2", "allowed_in": "Raman", "gruneisen_parameter": 1.47, "slope_cm-1_per_GPa": 2.3, "kinetic_energy_and_motion": "Al 100%"}, {"frequency_cm-1": 384, "symmetry": "T2", "allowed_in": "Raman", "gruneisen_parameter": 1.45, "slope_cm-1_per_GPa": 2.5, "kinetic_energy_and_motion": "Al 99%"}, {"frequency_cm-1": 389, "symmetry": "E", "allowed_in": "Raman", "gruneisen_parameter": 1.41, "slope_cm-1_per_GPa": 2.5, "kinetic_energy_and_motion": "Al 99%"}, {"frequency_cm-1": 575, "symmetry": "T1", "allowed_in": "infrared", "gruneisen_parameter": 1.6, "slope_cm-1_per_GPa": 4.2, "kinetic_energy_and_motion": "C 94%; stretches Ta–C"}, {"frequency_cm-1": 596, "symmetry": "E", "allowed_in": "Raman", "gruneisen_parameter": 1.52, "slope_cm-1_per_GPa": 4.2, "kinetic_energy_and_motion": "C 98%; stretches Ta–C"}, {"frequency_cm-1": 599, "symmetry": "T2", "allowed_in": "Raman", "gruneisen_parameter": 1.49, "slope_cm-1_per_GPa": 4.1, "kinetic_energy_and_motion": "C 98%; stretches Ta–C"}, {"frequency_cm-1": 649, "symmetry": "A2", "allowed_in": "neither Raman nor infrared", "gruneisen_parameter": 1.69, "slope_cm-1_per_GPa": 5.0, "kinetic_energy_and_motion": "C 96%; stretches Ta–C"}, {"frequency_cm-1": 707, "symmetry": "T1", "allowed_in": "infrared", "gruneisen_parameter": 1.58, "slope_cm-1_per_GPa": 5.1, "kinetic_energy_and_motion": "C 99%; stretches Ta–C"}], "bulk_modulus_GPa": 219}, "ground_state": {"method": "r²SCAN", "program": "dft", "energy_above_hull_meV_per_atom": 0, "magnetic_order": "none"}, "notes_on_the_results": {"notes": ["If it's really a metal, free electrons largely hide the infrared lines.", "A separate calculation of its harmonic spectrum, by frozen waves, found no imaginary mode at its own wavevectors."]}, "run_times": {"this_property": ["r²SCAN relaxation in a fixed cell, 3 runs (24 atoms, 256 k-points): from 19 s to 27 s (both of those: 4 steps) on 16 vCPUs (AMD EPYC), summing to 66 s.", "r²SCAN DFPT Γ-point phonons with their ground state, 3 runs (24 atoms, 256 k-points): 23 to 25 min each on 16 vCPUs (AMD EPYC), summing to 73 min.", "Together these used 20 vCPU-hours."]}}